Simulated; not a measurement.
{"formula": "Ti8C3As2N3", "space_group": "P-3m1", "property": "orbital make-up of the electronic states", "method": {"name": "r²SCAN, with Löwdin's projections of the states", "program": "our DFT code", "known_error": "In our tests on 61 crystals, our DFT code and VASP agreed within 0.05 eV on a centre and 1 point on a share nine times in ten, but another choice of orbitals often changes a share by 10 to 60% of itself, and typically moves a centre by 0.1 eV, or by 0.3 for an early metal's d and 0.7 for a metal's p."}, "notes": ["Our DFT code projects the states on free atoms' orbitals, made orthogonal by Löwdin's method, and our own script averages over energy, so counts and shares are approximate.", "A shell's centre is the mean energy of the middle 80% of its filled states, over all its element's atoms, and its marks are the means around their 10% and 90% points. Its count includes its share of the bonds, so a formally empty shell has one too.", "What a shell has below the lowest energy that is counted, as in the 2s bands of N, O and F, is left out, so its count can be short.", "Energies are from the Fermi level, and states are counted down to −12 eV, or −17 for As 4s. A shell may have gaps between its marks, so its centre is a mean and needn't be a level. Weight in a distant band can pull a mark far out, and the centre too.", "Densities of states are of both spins, and are converged to about 5%, except beside narrow peaks and in dips. Those at the Fermi level are averaged over about 0.1 eV, so beside a steep edge they take in its tail.", "The rest of the states lies in shells that aren't named, such as most elements' outer s, or in no orbital, as between the atoms. Most metals' empty p shells aren't projected on, so their neighbours' counts and shares take in part of that weight."], "values": {"filled_shells": {"Ti 3d": {"electrons_per_atom": 2.7, "centre_eV": -3.18, "lower_mark_eV": -7.1, "upper_mark_eV": -0.4}, "C 2p": {"electrons_per_atom": 3.4, "centre_eV": -3.36, "lower_mark_eV": -5.0, "upper_mark_eV": -2.0}, "As 4s": {"electrons_per_atom": 1.6, "centre_eV": -11.61, "lower_mark_eV": -13.3, "upper_mark_eV": -8.0}, "As 4p": {"electrons_per_atom": 3.6, "centre_eV": -3.71, "lower_mark_eV": -6.1, "upper_mark_eV": -0.9}, "N 2p": {"electrons_per_atom": 4.2, "centre_eV": -5.33, "lower_mark_eV": -6.8, "upper_mark_eV": -3.7}}, "states_at_the_fermi_level_per_eV_per_atom": 0.36, "mean_states_per_eV_per_atom_in_ranges_from_the_fermi_level": {"−1.5 to 0 eV": 0.31, "−0.3 to 0 eV": 0.47, "0 to 0.3 eV": 0.28, "0 to 1.5 eV": 0.51}, "shares_at_the_fermi_level_percent": {"Ti 3d": 81, "As 4p": 9, "N 2p": 4, "C 2p": 3, "As 4s": 1, "the rest": 3}, "states_at_the_fermi_level_per_eV_per_atom_of_its_element": {"Ti 3d": 0.58, "C 2p": 0.063, "As 4s": 0.015, "As 4p": 0.25, "N 2p": 0.086}}, "structure": {"cell": {"a": 3.107, "c": 21.722}, "sites": [["Ti", "2c", 0, 0, 0.1658], ["Ti", "2c", 0, 0, 0.3389], ["Ti", "2d", "1/3", "2/3", 0.0554], ["Ti", "2d", "1/3", "2/3", 0.4436], ["C", "1a", 0, 0, 0], ["C", "2d", "1/3", "2/3", 0.8841], ["As", "2d", "1/3", "2/3", 0.2531], ["N", "1b", 0, 0, 0.5], ["N", "2d", "1/3", "2/3", 0.6101]], "relaxed_in": "r²SCAN", "starting_structure": "a calculated one from the Open Quantum Materials Database"}, "ground_state": {"method": "r²SCAN", "program": "our DFT code", "energy_above_hull_meV_per_atom": 69, "magnetic_order": "none"}, "notes_on_the_results": {"notes": ["Within 1.5 eV of the Fermi level the density of states, per eV and atom and averaged over about 0.1 eV, is highest (0.84) at the upper end of that range. Within 1.5 eV of the Fermi level it is lowest (0.18) at −1.25 eV."]}, "run_times": {"this_property": ["Our DFT code, r²SCAN single point with density of states (16 atoms, 507 k-points, 1,728-point k-mesh for the density of states): 46 s on 16 vCPUs (Intel Xeon)."]}}